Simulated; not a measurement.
{"formula": "AgCuIn2Te2Se2", "space_group": "C2", "property": "electronic permittivity and Born charges", "method": {"name": "HSE06 perturbation theory, with the ions held, on the structure from r²SCAN+rVV10", "program": "dft", "known_error": "In our tests of HSE06 on 19 crystals without moments, the electronic permittivity was typically 2% from the measured one, and at worst 35% too low."}, "notes": ["The structure's stability wasn't tested in HSE06.", "The remaining notes are on the crystal's structure and ground state.", "The ground state's two gaps alone don't show whether spin–orbit coupling has inverted the bands.", "r²SCAN+rVV10 puts Cu's and Ag's filled d levels too high, so such a compound's gap is typically 0.6 to 1.1 eV too narrow, and can close.", "With spin–orbit coupling a gap in r²SCAN+rVV10 is usually too narrow, unless the bands are inverted, so it needn't be nearer the real one than the gap without."], "caution": "Some of these results are doubtful; see the notes after them.", "structure": {"cell": {"a": 8.601, "b": 12.203, "c": 6.131, "beta": 134.63}, "sites": [["Ag", "2a", 0, 0, 0], ["Cu", "2b", 0, 0.2774, 0.5], ["In", "2a", 0, 0.5085, 0], ["In", "2b", 0, 0.7693, 0.5], ["Te", "4c", 0.2244, 0.1469, 0.961], ["Se", "4c", 0.2337, 0.384, 0.4908]], "relaxed_in": "r²SCAN+rVV10", "starting_structure": "a calculated one from the Materials Project"}, "values": {"electronic_permittivity": null, "refractive_index": null, "principal_refractive_indices": null, "birefringence": null, "reflectance_below_the_gap": null, "electronic_polarisability_Å3_per_formula_unit": null, "electronic_permittivity_tensor": null, "born_charges_e": null}, "ground_state": {"method": "r²SCAN+rVV10", "program": "dft", "energy_above_hull_meV_per_atom": 26, "magnetic_order": "none"}, "notes_on_the_results": {"notes": ["The numbers that follow are only as calculated, and are too unsure to count as results. The response to a field didn't converge with the k-points of our usual mesh, and no finer one was run.", "Electronic permittivity ε∞, with the ions held: 7.78 along b, and from 7.77 to 8.04 in the plane of a and c, with a mean of 7.86. Well below the gap and above the vibrations, the mean gives a refractive index of 2.804, and the birefringence is 0.047.", "Born charges in e, as means over directions: Ag +1.18, Cu +1.02, In1 +2.82 (principal values +2.58, +2.69 and +3.20), In2 +2.83, Te −1.73 (principal values −2.39, −1.47 and −1.33), Se −2.20 (principal values −2.86, −2.02 and −1.71).", "Where the gap without exact exchange is narrow or closed, as it is here, HSE06's electronic permittivity can be far off.", "Spin–orbit coupling more than halves the gap in r²SCAN+rVV10, so these values, which leave it out, may be far off."]}, "run_times": {"this_property": ["HSE06 single point (8 atoms, 32 k-points): 28 s on 16 vCPUs (AMD EPYC).", "HSE06 DFPT permittivity and Born charges with their ground state (8 atoms, 32 k-points): 19 min on 16 vCPUs (AMD EPYC).", "Together these used 5.3 vCPU-hours."]}}